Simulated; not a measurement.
{"formula": "ScCo3Al2", "space_group": "P-3m1", "property": "plasma frequency and Fermi velocity", "method": {"name": "r²SCAN", "program": "The DFT code and BoltzTraP2 26.3.1", "known_error": "In our tests on 28 metals, its plasma frequencies missed the measured ones by 13% in the median and were mostly too high, most of all in the magnets Fe and FeSn, at 1.7 and 2.6 times the measured."}, "notes": ["BoltzTraP2 interpolated the bands from 1357 irreducible k-points. The sums over the Fermi surface are at 300 K, without spin–orbit coupling, averaged over magnetic domains. The plasma frequency is Drude's, unscreened. All electrons are taken to have one mean free path λ, which isn't calculated. Correlations that make electrons heavier are left out.", "These are the figures of the magnetic order that is given, and can change much with that order.", "The remaining notes are on the crystal's structure and ground state.", "r²SCAN puts the magnetic metals Cr, Fe and Co too low in energy beside many of their compounds, so one that has been made can seem unstable, most of all where that element is among its competing phases."], "caution": "The crystal's structure or ground state is in some doubt; see the notes after the results.", "structure": {"cell": {"a": 4.137, "c": 10.18}, "sites": [["Sc", "2d", "1/3", "2/3", 0.1695], ["Co", "2c", 0, 0, 0.2613], ["Co", "2d", "1/3", "2/3", 0.4231], ["Co", "2d", "1/3", "2/3", 0.9145], ["Al", "1a", 0, 0, 0], ["Al", "1b", 0, 0, 0.5], ["Al", "2d", "1/3", "2/3", 0.6616]], "relaxed_in": "r²SCAN", "starting_structure": "a calculated one from the Alexandria database"}, "values": {"plasma_frequency_eV": 2.83, "rms_fermi_velocity_1e5_m_per_s": 3.34, "resistivity_times_mean_free_path_1e-16_ohm_m2": 21.9, "lowest_plasma_frequency_eV": 2.55, "highest_plasma_frequency_eV": 2.96, "resistivity_times_mean_free_path_along_best_axis_1e-16_ohm_m2": 20.4, "resistivity_times_mean_free_path_along_worst_axis_1e-16_ohm_m2": 25.5}, "ground_state": {"method": "r²SCAN", "program": "dft", "energy_above_hull_meV_per_atom": 21, "magnetic_order": "antiferromagnetic"}, "notes_on_the_results": {"notes": ["The plasma frequency is 2.96 eV in the ab plane and 2.55 along c, with a root mean square of 2.83. On their own k-mesh, these sums have 0.35 states per eV and atom at the Fermi level.", "The resistivity times λ is 20.4 × 10⁻¹⁶ Ω m² in the ab plane and 25.5 along c, with a harmonic mean of 21.9.", "The remaining notes are on the crystal's structure and ground state.", "Only some starts reach its moments, and DFT often gives such a metal moments that the real one lacks, so this one's may not be real.", "In its magnetic order, a distortion strains the crystal by up to 1.0%, which is averaged out in the structure that is given."]}, "run_times": {"this_property": ["r²SCAN single point with band energies, 15 runs (24 atoms, 288 k-points, spin-polarised): from 39 s (bands at 72 k-points) to 1.9 min (bands at 271 k-points) on 16 vCPUs (AMD EPYC), summing to 21 min.", "BoltzTraP2, band interpolation and Boltzmann transport, 4 runs (24 atoms, 18 bands): from 5 s (72 irreducible k-points) to 12 s (1,357 irreducible k-points) on 4 vCPUs (AMD EPYC), summing to 29 s.", "Together these used 5.7 vCPU-hours."]}}